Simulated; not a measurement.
{"formula": "C24H18N6O2", "space_group": "P-1", "property": "relaxed structure and formation energy", "method": {"name": "r²SCAN+rVV10", "program": "dft", "known_error": "On molecular and organic crystals with hydrogen in our tests, none with a Hubbard U, it put 14 formation energies 0.1 eV per atom below their measured enthalpies, and made volumes 5% too small, on average. Its competing phases and elements may have used any of our builds. Put on one zero, their energies agreed within 0.13 meV per atom in nine of ten, but about one magnetic run in fifty ended in another state."}, "notes": ["The hull is built from a list of measured and predicted phases of these elements, in the same method. Most of those were relaxed by a learned potential and then loosely by DFT, which in a few left the potential's cell as it was.", "The formation energy leaves out zero-point energy, which matters with so much hydrogen, and in our tests those of compounds rich in N–H bonds lay 0.06 to 0.19 eV per atom below their measured enthalpies.", "The cohesive energy is relative to free atoms, and not to free molecules.", "An organic compound can lie far above the hull and still keep, since its bonds change only over high barriers.", "The groups are judged by their atoms' distances, and leave out bonds to metals.", "A label such as C1 counts that element's sites, in the structure's order.", "The formation energy is relative to graphite, H₂ molecules, O₂ molecules and N₂ molecules.", "Our list of phases has no other structure of this formula, so none was compared."], "caution": "Some of these results are doubtful; see the notes after them.", "structure": {"cell": {"a": 5.425, "b": 6.58, "c": 13.503, "alpha": 81.55, "beta": 80.84, "gamma": 72.37}, "sites": [["C", "2i", 0.0298, 0.1921, 0.0721], ["C", "2i", 0.0606, 0.4631, 0.8162], ["C", "2i", 0.0953, 0.2839, 0.7549], ["C", "2i", 0.1776, 0.3778, 0.1808], ["C", "2i", 0.2075, 0.646, 0.9273], ["C", "2i", 0.2234, 0.2064, 0.1254], ["C", "2i", 0.2226, 0.2059, 0.4438], ["C", "2i", 0.2521, 0.4752, 0.8718], ["C", "2i", 0.301, 0.8546, 0.6679], ["C", "2i", 0.3187, 0.028, 0.391], ["C", "2i", 0.3731, 0.3453, 0.4388], ["C", "2i", 0.4371, 0.005, 0.666], ["H", "2i", 0.0329, 0.2369, 0.488], ["H", "2i", 0.1133, 0.8724, 0.7126], ["H", "2i", 0.2073, 0.9163, 0.3913], ["H", "2i", 0.3241, 0.3905, 0.2235], ["H", "2i", 0.306, 0.4836, 0.4815], ["H", "2i", 0.3522, 0.6567, 0.9713], ["H", "2i", 0.4073, 0.0811, 0.1222], ["H", "2i", 0.4354, 0.3488, 0.8733], ["H", "2i", 0.4847, 0.2547, 0.7276], ["O", "2i", 0.0922, 0.7657, 0.2641], ["N", "2i", 0.0936, 0.0114, 0.0187], ["N", "2i", 0.348, 0.1814, 0.7222], ["N", "2i", 0.3942, 0.6834, 0.6163]], "relaxed_in": "r²SCAN+rVV10", "before_relaxation": {"source": "a measured one from the Crystallography Open Database", "space_group": "P-1", "cell": {"a": 5.511, "b": 6.632, "c": 14.053, "alpha": 83.4, "beta": 81.18, "gamma": 72.15}, "sites": [["C", "2i", 0.0245, 0.1949, 0.0721], ["C", "2i", 0.0664, 0.4641, 0.8168], ["C", "2i", 0.1031, 0.2827, 0.7563], ["C", "2i", 0.1655, 0.3799, 0.1798], ["C", "2i", 0.2067, 0.6459, 0.9276], ["C", "2i", 0.2136, 0.2068, 0.1245], ["C", "2i", 0.2253, 0.2034, 0.4417], ["C", "2i", 0.2528, 0.4747, 0.8723], ["C", "2i", 0.3147, 0.855, 0.6689], ["C", "2i", 0.3226, 0.0242, 0.3899], ["C", "2i", 0.3654, 0.3409, 0.4365], ["C", "2i", 0.444, 0.0061, 0.6667], ["H", "2i", 0.0663, 0.2288, 0.4795], ["H", "2i", 0.1579, 0.874, 0.7077], ["H", "2i", 0.2316, 0.9259, 0.3934], ["H", "2i", 0.2914, 0.3897, 0.2146], ["H", "2i", 0.299, 0.4592, 0.4725], ["H", "2i", 0.3303, 0.6537, 0.9641], ["H", "2i", 0.3701, 0.1008, 0.1227], ["H", "2i", 0.4075, 0.3667, 0.8719], ["H", "2i", 0.441, 0.249, 0.725], ["O", "2i", 0.0781, 0.7708, 0.2608], ["N", "2i", 0.0911, 0.0104, 0.018], ["N", "2i", 0.3513, 0.1821, 0.7231], ["N", "2i", 0.4067, 0.6826, 0.6173]]}}, "values": {"formation_energy_eV_per_atom": -0.041, "energy_above_hull_meV_per_atom": 236, "cohesive_energy_eV_per_atom": 5.27, "band_gap_eV": 1.75, "gap_is_direct": false, "least_direct_gap_eV": 1.85, "density_g_per_cm3": 1.56, "volume_Å3_per_atom": 9.02, "magnetic_order": "none", "covalent_groups_of_non_metals_per_formula_unit": {"C24H18N6O2": 1}, "dimensions_of_bonding": 0, "is_polar": false, "nearest_neighbours_Å": {"H–N": 1.02, "C–H": 1.08, "C–O": 1.23, "N–N": 1.26, "C–N": 1.33, "C–C": 1.38}, "neighbours": {"C1 and C12": "2 C at 1.39 to 1.40 Å and 1 N at 1.40 to 1.41 Å", "C2": "3 C (1 at 1.39, 1 at 1.40 and 1 at 1.49 Å)", "C3": "1 O at 1.23 Å, 1 N at 1.37 Å and 1 C at 1.49 Å", "C4, C5, C6, C7, C8 and C10": "1 H at 1.08 to 1.09 Å and 2 C at 1.38 to 1.40 Å (C–C–C 119 to 120°)", "C9 and C11": "1 H at 1.08 to 1.09 Å, 1 N at 1.33 to 1.34 Å and 1 C at 1.39 to 1.40 Å (N–C–C 123°)", "H1, H2, H3, H4, H5, H6, H7 and H8": "1 C at 1.08 to 1.09 Å", "H9": "1 N at 1.02 Å, facing 1 O at 2.28 Å (N–H···O 150°)", "O": "1 C at 1.23 Å", "N1": "1 N at 1.26 Å and 1 C at 1.41 Å (N–N–C 115°)", "N2": "1 H at 1.02 Å and 2 C at 1.37 and 1.40 Å (C–N–C 127°)", "N3": "2 C at 1.33 and 1.34 Å (119° apart)"}, "lowest_mixture_of_other_formulas": [{"formula": "C", "share_of_atoms": 0.46}, {"formula": "NH3", "space_group": "P2_13", "share_of_atoms": 0.32, "formation_energy_eV_per_atom": -0.365, "structure_is_from": "the Materials Project"}, {"formula": "NH4CH2O2N", "space_group": "Ibam", "share_of_atoms": 0.22, "formation_energy_eV_per_atom": -0.731, "structure_is_from": "the Materials Project"}], "energy_above_that_mixture_meV_per_atom": 236}, "measured": ["Measured at an unlisted temperature: a = 5.511 Å, b = 6.632 Å, c = 14.053 Å, α = 83.40°, β = 81.18° and γ = 72.15° (Yadav et al., RSC Advances, 2014; COD 7239219). The relaxed volume is 6.4% smaller. In the measured cell, the relaxed fractional coordinates put every atom but H within 0.10 Å of its measured place, and every H within 0.27 Å. A measured place of H is often rough, above all where it was found with X-rays, which hardly see H and put it too near the atom that it is bonded to."], "notes_on_the_results": {"notes": ["DFT reaches this structure both by itself and after a learned potential has taken the relaxation's first steps. No distortion of lower symmetry was looked for, except any that an order of spins or orbitals brings, so the crystal may be unstable against one.", "Its volume ends 6% smaller than in the measured structure from which it began. The calculation leaves out thermal and zero-point expansion.", "The strongest bonds, judged by their lengths, form separate C₂₄H₁₈O₂N₆ groups, and the shortest contact between those is H–H at 2.21 Å. Between atoms other than H it is O–N at 3.20 Å.", "No moments survive from a start with parallel spins.", "The band gap is indirect, from the zone-boundary point k = (0, 0.5, 0.5) to the zone-boundary point k = (0.5, 0, 0.5). The least direct gap lies at the zone-boundary point k = (0.5, 0, 0.5). Here k is in the reciprocal axes of the conventional cell.", "In our tests on crystals of molecules, so narrow a gap in r²SCAN+rVV10 was typically 25 to 40% narrower than HSE06's, which may itself be too narrow."]}, "run_times": {"relaxation_and_ground_state": ["The learned potential PET-MAD, first guess at the structure, which DFT may not use (50 atoms): 33 s on 4 vCPUs (AMD EPYC).", "r²SCAN+rVV10 single point, 2 runs (50 atoms, 24 k-points, spin-polarised): 11 to 12 s each on 16 vCPUs (AMD EPYC).", "r²SCAN+rVV10 relaxation, 5 runs (50 atoms): from 8 s (24 k-points, 2 steps) to 29 s (24 k-points, 13 steps) on 16 vCPUs (AMD EPYC), summing to 85 s.", "r²SCAN+rVV10 single point with band energies, 3 runs (50 atoms, 24 k-points): from 13 s (bands at 82 k-points) to 19 s (bands at 108 k-points) on 16 vCPUs (AMD EPYC), summing to 46 s.", "Together these used 43 vCPU-minutes."]}}